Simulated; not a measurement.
{"formula": "DyCr2Ge2", "space_group": "I4/mmm", "property": "optical response and colour of a metal", "method": {"name": "r²SCAN", "program": "our DFT code", "known_error": "In our tests on 21 metals, its reflectance near 633 nm missed the measured one by 4 percentage points in the median, but by 19 to 28 in copper, TiN and AuAl₂, and in an earlier test by 38 in VN."}, "notes": ["The spectrum is that of independent particles, without local fields or spin–orbit coupling. The free electrons' damping isn't calculated, but taken as 0.1 eV. The transitions between bands are smeared by 0.1 eV, and their lifetimes, which would smooth peaks and dips, are left out.", "A reflectance is a flat surface's at normal incidence, and the colour is that of its mirror reflection in daylight. They and ε are means over polarisations. The film is free-standing and has that mean ε, and the sunlight is AM1.5G. The sphere is far smaller than the wavelength, and a value for a range is a mean over photon energy. The dip is the lowest clear local minimum from 390 to 750 nm, and its place is only rough.", "These are the figures of the magnetic order that is given, and can change much with that order. The plasma energy and colour can be far off if the moments are false. The 4f electrons of Dy are held in the core, so every transition from or to them is missing.", "The lowest plasmon is taken as the first energy at which ε₁ rises through zero with an ε₂ under 2, or under 5 if that zero is sharp. The strongest peak of energy loss can lie far higher. Over 8 eV ε₁ often grazes zero, so the plasmon can be many eV wide, and another zero could have counted. Its energy hasn't been tested against measurement.", "The remaining notes are on the crystal's structure and ground state.", "Dy is calculated as trivalent, with its 4f electrons held in the core, so their moment and levels are left out. Its PAW file is pslibrary's, regenerated with an added f projector that was set by agreement with VASP.", "r²SCAN can give a metal moments that are too large, or that the real one lacks, and can choose the wrong order.", "r²SCAN's large moments on Cr made several metals' volumes over 5% too large in our tests."], "structure": {"cell": {"a": 4.034, "c": 11.024}, "sites": [["Dy", "2a", 0, 0, 0], ["Cr", "4d", 0, 0.5, 0.25], ["Ge", "4e", 0, 0, 0.3882]], "relaxed_in": "r²SCAN", "starting_structure": "a calculated one from the Materials Project"}, "values": {"unscreened_plasma_energy_of_free_electrons_eV": 3.18, "least_unscreened_plasma_energy_over_polarisations_eV": 2.77, "polarisation_of_plasmon_and_onset": "across c", "lowest_plasmon_eV": 16.54, "interband_onset_eV": null, "reflectance_percent": {"450 nm": 39, "550 nm": 53, "633 nm": 50, "650 nm": 49}, "permittivity_at_633_nm": {"ε1": 15, "ε2": 22}, "dip_in_reflectance": {"wavelength_nm": 450, "reflectance_percent": 39}, "interband_ε2": {"0.5 eV": 14, "0.75 eV": 31, "1 eV": 26, "1.25 eV": 14, "1.5 eV": 11, "2 eV": 23, "3 eV": 18, "5 eV": 8.3}, "colour_CIELAB": {"L*": 76, "a*": 0, "b*": 11, "C*": 11}, "sunlight_absorbed_by_an_opaque_piece_percent": 52, "daylight_through_a_10_nm_film_percent": 23, "width_of_hyperbolic_range_eV": 0.0, "absorption_of_a_small_sphere_in_water_um2_per_um3": {"400 to 700 nm": 12, "700 to 1350 nm": 6.0}, "mean_interband_ε2_from_800_to_2500_nm": 20}, "ground_state": {"method": "r²SCAN", "program": "our DFT code", "energy_above_hull_meV_per_atom": 0, "magnetic_order_without_4f_moments": "antiferromagnetic"}, "notes_on_the_results": {"notes": ["The free electrons' plasma energy is 3.18 eV (3.4 across c and 2.8 along c). The plasmon is given for light polarised across c, where the crystal conducts best. That polarisation's ε₁ first rises through zero at 0.51 eV, but with an ε₂ of 25 that is too damped to count as a plasmon. The lowest zero that is sharp, or has little loss, is the plasmon at 16.54 eV.", "Up to 8 eV, the mean ε₂ of the transitions between bands has local peaks of 30 at 0.8 eV, 25 at 2.1 eV and 19 at 3.0 eV. For light polarised across c, the ε₂ of the transitions between bands is already over 1 at 0.3 eV, the lowest energy that is looked at, so no onset is given. A clear window, in which it stays under 1 just above the plasmon, is looked for only where the plasmon lies under 5 eV.", "Between 0.5 and 5 eV, a small sphere of it in water absorbs with its most prominent peak at 1.32 eV, where its cross-section for each volume is 8.5 μm² per μm³ and ε is 1.2 + 12i for the polarisation that absorbs most. By 5 eV that cross-section has risen further, to 54. The sphere's plasmon needs ε₁ near −3.5 and a small ε₂.", "From 4.77 eV to 6.01 eV, ε₁ is negative for one polarisation and positive for another, and that is the widest of several such stretches. But to count as hyperbolic it has to be larger in size than ε₂ in both, and no such range is 0.05 eV wide. Within that stretch it comes nearest at 5.60 eV, where ε is 2.4 + 7.6i across c and −2.0 + 5.6i along c."]}, "run_times": {"this_property": ["Our DFT code, r²SCAN single point with independent-particle optics (5 atoms, 972 k-points, 42 empty bands, spin-polarised): 13 min on 4 vCPUs (AMD EPYC)."]}}